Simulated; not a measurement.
{"material": "amorphous La₀.₆Mg₀.₄O₁.₃ on 4H-SiC", "family": "amorphous insulators on GaN and silicon carbide", "design": {"channel": "4H-SiC", "host": "La", "guest": "Mg", "share": 0.4, "nitrogen": 0}, "what": "one cell of amorphous La₀.₆Mg₀.₄O₁.₃", "formula": "La26Mg17O56", "method": "Quenched from the melt with the learned potential PET-MAD, which also gave the vibrations, and relaxed with its cell in r²SCAN (our DFT code). The gap with vibrations is from one snapshot, so its difference from the gap at rest is noisy. A gap is at Γ. It passes over one filled level for every 20 anions, and up to as many empty ones that are spread over fewer than ten atoms. The optical permittivity is from r²SCAN in VASP.", "check_against_measurements": {"summary": "Barriers for holes were compared with 18 photoemission values from three groups, mostly of simple oxides on GaN. A change of insulator within one group's values was 0.63 eV off, against 1.03 eV for predicting no change, but among the metal oxides alone it was hardly better than predicting no change. Barriers for electrons failed the same check (1.6 eV off, no better than no change), and oxynitrides, the interface's own dipole and the other properties are unchecked.", "properties": {"barrier for holes": {"bar": "missed, with an error in a change of 0.63 eV, where 0.5 was allowed and predicting no change gives 1.03", "least_change_taken_as_resolved": "0.65 eV"}}, "failed": {"barrier for electrons": "an error in a change of 1.63 eV, against a bar of 0.50 and 1.60 for predicting no change"}}, "known_limit": "Against 12 measured cases on GaN and SiC, ten of this method's conduction edges were within about 0.8 eV, as often high as low. MgO's was about 3 eV too low, and that of an oxide of Al and Ti 1.5 eV too high. So a change in the barrier for electrons between insulators was no better than predicting none.", "caveats": ["By our own rule, a cell is partly crystallised if its cations' strongest Bragg peak is over half a perfect crystal's. Glassy ones have 0.15 to 0.4 of it, and some lie between.", "The hybrid's gaps of these glasses can miss those of real films by about 2 eV either way. Silica's is 9.9 eV against a measured 8.9 (Afanas'ev and Stesmans, 2000), and MgO's barriers on GaN are 2.3 eV for holes and 0.1 for electrons, against a measured 1.2 and 2.8 (Supardan and colleagues, 2019)."], "quench_ps": 15.0, "partly_crystallised": false, "density_g_cm3": 5.25, "optical_permittivity_zz": 3.866, "gap_ev": {"r2scan": 3.684, "hse06": 4.666, "dielectric_dependent_pbe0": 5.474, "dielectric_dependent_pbe0_with_vibrations": 5.287}, "cations": {"La": {"anions_around": 6.423, "median_bond_angstrom": 2.463}, "Mg": {"anions_around": 4.588, "median_bond_angstrom": 2.006}}, "largest_force_left_ev_angstrom": 0.021, "structure_from_learned_potential": {"lattice_angstrom": [[11.514, 0.0, 0.0], [0.0, 11.514, 0.0], [0.0, 0.0, 11.514]], "sites_fractional": [["O", 0.4752, 0.077, 0.3114], ["La", 0.1821, 0.4357, 0.3954], ["La", 0.3314, 0.307, 0.639], ["O", 0.3521, 0.3055, 0.3434], ["O", 0.7434, 0.973, 0.3373], ["Mg", 0.9711, 0.2663, 0.3887], ["O", 0.2181, 0.7965, 0.2683], ["La", 0.6648, 0.1903, 0.3749], ["Mg", 0.1455, 0.8963, 0.1468], ["O", 0.2097, 0.9657, 0.8494], ["La", 0.3325, 0.6172, 0.6626], ["O", 0.4986, 0.02, 0.0657], ["O", 0.3137, 0.5624, 0.8612], ["O", 0.8547, 0.196, 0.2906], ["O", 0.2439, 0.4028, 0.0541], ["La", 0.417, 0.1888, 0.1517], ["O", 0.7311, 0.785, 0.1341], ["O", 0.0749, 0.5839, 0.9955], ["La", 0.9953, 0.3528, 0.6603], ["O", 0.911, 0.7491, 0.2993], ["O", 0.9338, 0.5447, 0.7144], ["La", 0.0574, 0.3844, 0.1134], ["O", 0.7313, 0.622, 0.5308], ["O", 0.7537, 0.026, 0.0999], ["Mg", 0.0712, 0.6068, 0.6368], ["O", 0.9337, 0.1637, 0.5195], ["O", 0.4335, 0.8944, 0.7494], ["O", 0.8398, 0.6927, 0.9101], ["La", 0.9247, 0.6619, 0.1238], ["Mg", 0.6544, 0.3717, 0.0854], ["La", 0.7791, 0.8889, 0.9491], ["Mg", 0.0729, 0.1183, 0.1915], ["O", 0.2196, 0.0619, 0.1227], ["O", 0.0246, 0.3673, 0.8939], ["O", 0.6855, 0.0818, 0.8418], ["O", 0.6757, 0.0859, 0.5582], ["O", 0.7791, 0.509, 0.1027], ["La", 0.8455, 0.4964, 0.8902], ["O", 0.1789, 0.4792, 0.6185], ["O", 0.5312, 0.644, 0.6702], ["O", 0.5037, 0.4856, 0.1041], ["Mg", 0.9106, 0.2397, 0.9046], ["La", 0.1644, 0.1454, 0.9117], ["O", 0.5174, 0.7731, 0.3863], ["Mg", 0.7169, 0.9323, 0.4957], ["La", 0.072, 0.7861, 0.8938], ["La", 0.0711, 0.821, 0.4101], ["O", 0.9819, 0.6717, 0.5148], ["La", 0.5354, 0.0716, 0.6942], ["Mg", 0.5624, 0.787, 0.7494], ["O", 0.5937, 0.801, 0.9092], ["La", 0.4926, 0.449, 0.3281], ["O", 0.0329, 0.1521, 0.7494], ["O", 0.9953, 0.1749, 0.0466], ["La", 0.8448, 0.0698, 0.6882], ["Mg", 0.5915, 0.7179, 0.5258], ["O", 0.2787, 0.7568, 0.5196], ["O", 0.2691, 0.3015, 0.8286], ["O", 0.6582, 0.3843, 0.4467], ["O", 0.3254, 0.5701, 0.3153], ["La", 0.8628, 0.5628, 0.3945], ["La", 0.6217, 0.4556, 0.6306], ["O", 0.1689, 0.2528, 0.5255], ["Mg", 0.8556, 0.9013, 0.2109], ["O", 0.1525, 0.9953, 0.5046], ["La", 0.2787, 0.6274, 0.1204], ["O", 0.0504, 0.5248, 0.2535], ["La", 0.6168, 0.6451, 0.0384], ["La", 0.394, 0.8838, 0.9618], ["Mg", 0.6353, 0.1086, 0.0062], ["La", 0.4322, 0.409, 0.9219], ["La", 0.573, 0.8989, 0.2316], ["La", 0.2865, 0.1177, 0.4009], ["O", 0.5377, 0.2491, 0.9887], ["O", 0.4531, 0.7503, 0.1112], ["O", 0.2222, 0.7969, 0.0259], ["Mg", 0.6655, 0.2768, 0.8492], ["La", 0.2557, 0.9088, 0.6561], ["O", 0.8197, 0.2925, 0.7616], ["O", 0.6622, 0.8441, 0.626], ["Mg", 0.8395, 0.1666, 0.1258], ["O", 0.7706, 0.2667, 0.0037], ["O", 0.104, 0.2619, 0.2794], ["O", 0.1455, 0.7347, 0.7159], ["O", 0.9743, 0.4142, 0.4664], ["La", 0.8517, 0.7481, 0.6578], ["Mg", 0.8989, 0.0424, 0.3973], ["O", 0.5299, 0.2827, 0.7265], ["O", 0.0079, 0.9847, 0.2757], ["O", 0.6411, 0.4592, 0.8726], ["Mg", 0.3489, 0.7354, 0.3682], ["O", 0.8849, 0.9214, 0.533], ["O", 0.5856, 0.2894, 0.2215], ["Mg", 0.0826, 0.1215, 0.5845], ["Mg", 0.1726, 0.4644, 0.8974], ["O", 0.3632, 0.1042, 0.5888], ["O", 0.9761, 0.8576, 0.0692], ["O", 0.4326, 0.4606, 0.5506], ["O", 0.9079, 0.9023, 0.7897]]}, "structure_after_r2scan": {"lattice_angstrom": [[11.399, -0.085, 0.203], [-0.085, 11.736, 0.002], [0.203, 0.002, 11.638]], "sites_fractional": [["O", 0.4782, 0.074, 0.3134], ["La", 0.1841, 0.427, 0.3922], ["La", 0.3193, 0.3138, 0.6672], ["O", 0.3515, 0.3007, 0.3255], ["O", 0.741, 0.9734, 0.3403], ["Mg", 0.9604, 0.2684, 0.3817], ["O", 0.2181, 0.8015, 0.2702], ["La", 0.6596, 0.1865, 0.3768], ["Mg", 0.1417, 0.8968, 0.147], ["O", 0.1989, 0.9463, 0.8465], ["La", 0.3288, 0.6073, 0.6325], ["O", 0.5086, 0.0144, 0.0661], ["O", 0.3081, 0.4841, 0.797], ["O", 0.85, 0.1895, 0.2901], ["O", 0.2392, 0.4404, 0.0405], ["La", 0.4228, 0.1777, 0.1514], ["O", 0.7287, 0.7863, 0.1368], ["O", 0.0539, 0.591, 0.9795], ["La", 0.9859, 0.3571, 0.6487], ["O", 0.9148, 0.7552, 0.2995], ["O", 0.9232, 0.5483, 0.7065], ["La", 0.0541, 0.3904, 0.108], ["O", 0.7295, 0.6192, 0.5231], ["O", 0.7619, 0.0263, 0.0978], ["Mg", 0.0678, 0.6115, 0.6354], ["O", 0.936, 0.1673, 0.516], ["O", 0.4366, 0.9064, 0.7576], ["O", 0.8304, 0.6943, 0.9181], ["La", 0.9194, 0.6683, 0.1236], ["Mg", 0.6608, 0.3732, 0.084], ["La", 0.7706, 0.8874, 0.9494], ["Mg", 0.0798, 0.1239, 0.191], ["O", 0.2212, 0.0569, 0.1135], ["O", 0.0315, 0.3747, 0.8826], ["O", 0.6927, 0.0765, 0.8434], ["O", 0.6671, 0.0856, 0.5693], ["O", 0.7871, 0.5087, 0.1117], ["La", 0.8539, 0.5019, 0.89], ["O", 0.1636, 0.4817, 0.5961], ["O", 0.5227, 0.6453, 0.6642], ["O", 0.5053, 0.4817, 0.1146], ["Mg", 0.9205, 0.2439, 0.8947], ["La", 0.1621, 0.1225, 0.9148], ["O", 0.5169, 0.7783, 0.3909], ["Mg", 0.7087, 0.9371, 0.5001], ["La", 0.0674, 0.7883, 0.8924], ["La", 0.0717, 0.8342, 0.4131], ["O", 0.9842, 0.6839, 0.5174], ["La", 0.5266, 0.0929, 0.7185], ["Mg", 0.5535, 0.7883, 0.7463], ["O", 0.5856, 0.7899, 0.9064], ["La", 0.4958, 0.441, 0.3227], ["O", 0.0265, 0.1578, 0.7515], ["O", 0.003, 0.1837, 0.0484], ["La", 0.8418, 0.0677, 0.6884], ["Mg", 0.5935, 0.7168, 0.5216], ["O", 0.2688, 0.765, 0.5167], ["O", 0.3142, 0.2309, 0.8559], ["O", 0.6539, 0.3789, 0.4439], ["O", 0.3288, 0.5737, 0.331], ["La", 0.8717, 0.5731, 0.3936], ["La", 0.6181, 0.4535, 0.6222], ["O", 0.1765, 0.2553, 0.5321], ["Mg", 0.8596, 0.9063, 0.2093], ["O", 0.1569, 0.9982, 0.516], ["La", 0.2671, 0.6319, 0.144], ["O", 0.0696, 0.5352, 0.2402], ["La", 0.616, 0.6407, 0.0408], ["La", 0.3956, 0.8799, 0.9709], ["Mg", 0.647, 0.1127, 0.0063], ["La", 0.4284, 0.3974, 0.9324], ["La", 0.5764, 0.8974, 0.2336], ["La", 0.3008, 0.1222, 0.4191], ["O", 0.5454, 0.2469, 0.9896], ["O", 0.4516, 0.7488, 0.1175], ["O", 0.2189, 0.788, 0.03], ["Mg", 0.67, 0.2913, 0.8562], ["La", 0.2628, 0.9045, 0.6584], ["O", 0.8189, 0.3024, 0.7616], ["O", 0.6627, 0.8354, 0.6227], ["Mg", 0.8438, 0.1682, 0.1245], ["O", 0.7793, 0.2659, 0.0023], ["O", 0.0968, 0.2711, 0.2714], ["O", 0.1607, 0.7141, 0.7291], ["O", 0.9683, 0.4145, 0.4547], ["La", 0.844, 0.751, 0.6553], ["Mg", 0.8965, 0.0452, 0.3968], ["O", 0.5363, 0.2995, 0.7365], ["O", 0.0123, 0.9904, 0.2758], ["O", 0.6445, 0.4612, 0.9003], ["Mg", 0.3488, 0.7411, 0.3696], ["O", 0.881, 0.9277, 0.5319], ["O", 0.5929, 0.2819, 0.2191], ["Mg", 0.0823, 0.1259, 0.5867], ["Mg", 0.162, 0.4889, 0.8917], ["O", 0.369, 0.114, 0.5984], ["O", 0.9756, 0.8622, 0.0697], ["O", 0.4288, 0.4447, 0.5477], ["O", 0.9026, 0.8984, 0.7867]]}, "run_times": ["r²SCAN and HSE06 on the channel's crystal in our DFT code (8 atoms): 8 s on 16 vCPUs (Intel Xeon).", "melt, quench and vibrations of the glass with PET-MAD, 6 runs (99 atoms): 1,630 to 2,164 s each on 4 vCPUs (AMD EPYC).", "r²SCAN relaxation of the glass in our DFT code, 6 runs (99 atoms): 138 to 864 s each on 16 vCPUs (AMD EPYC, Intel Xeon).", "levels of the glass in our DFT code, once with HSE06 and twice with dielectric-dependent PBE0, 6 runs (99 atoms): 284 to 482 s each on 16 vCPUs (AMD EPYC, Intel Xeon).", "melt and quench of the insulator on the channel with PET-MAD, 10 runs (272 atoms): 748 to 1,595 s each on 16 vCPUs (AMD EPYC, Intel Xeon).", "r²SCAN relaxation of the stack in our DFT code, 10 runs (368 atoms): 247 to 835 s each on 16 vCPUs (AMD EPYC, Intel Xeon)."]}